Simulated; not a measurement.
{"material": "β-Al₀.₇₅Ga₁.₂₅O₃/β-Al₀.₅In₀.₂₅Ga₁.₂₅O₃ on β-Al₀.₅In₀.₂₅Ga₁.₂₅O₃(001)", "family": "junctions of β-Ga₂O₃'s alloys", "design": {"substrate": "beta-Al0.5In0.25Ga1.25O3", "face": "001", "first": "beta-Al0.75Ga1.25O3", "second": "beta-Al0.5In0.25Ga1.25O3"}, "junction": "β-Al₀.₇₅Ga₁.₂₅O₃/β-Al₀.₅In₀.₂₅Ga₁.₂₅O₃ on β-Al₀.₅In₀.₂₅Ga₁.₂₅O₃(001)", "structure": "β-gallia", "substrate": "β-Al₀.₅In₀.₂₅Ga₁.₂₅O₃", "face": "(001)", "method": {"program": "dft", "version": "0.2.0 for most permittivities and relaxations of superlattices", "settings": "PAW at 520 eV. Each layer is relaxed in r²SCAN as a strained bulk crystal. Its band edges are those of a dielectric-dependent hybrid, which is PBE0 with its share of exact exchange set once to the inverse of the layer's electronic permittivity in r²SCAN. r²SCAN adds the shifts from a finer k-mesh and from spin–orbit coupling. The potentials at the atoms of an r²SCAN superlattice line up the two layers, whose middles are held while the interfaces relax, and the barriers are the mean of its two interfaces'."}, "check_against_measurements": {"summary": "The barrier for electrons was compared with 10 measured junctions of β-(Al,Ga)₂O₃ on β-Ga₂O₃ (Bhuiyan et al., 2020, 2021 and 2023; Wakabayashi et al., 2018), each a valence offset from photoemission plus measured gaps, with up to 52% Al, which was rounded to eighths. Its mean error was 0.07 eV in a value and 0.12 eV in a change between two junctions, but nine of the ten come from one laboratory and are uncertain by 0.15 to 0.2 eV, and four are on (100), which isn't offered here since its calculated value depends by up to 0.2 eV on where the alloy's cell is cut. The barrier for holes, on which the type of alignment rests, failed its check, and the face's effect, alloys with In or more Al, other substrates and the gaps are unchecked.", "properties": {"barrier for electrons": {"bar": "met", "least_change_taken_as_resolved": "0.2 eV"}}, "failed": {"barrier for holes": "an error in a change of 0.133 eV, against a bar of 0.06 and 0.125 for predicting no change"}}, "warnings": "An alloy is one small ordered cell, the interfaces are undoped, and the atoms don't vibrate. Whether a layer could be grown, or would relax its strain, separate or take another structure, is untested.", "definitions": "The barrier for electrons is the second layer's conduction edge less the first's, and that for holes is the first's valence edge less the second's. Of the four methods, the last is the result, and the only one that the check against measurements speaks of. The substrate only sets the lattice in the plane. Strain is positive under tension, against a lattice that in an alloy is interpolated linearly between calculated ones.", "barriers_from_the_first_layer_into_the_second_eV": {"r²SCAN": {"electrons": -0.371, "holes": -0.007}, "HSE06": {"electrons": -0.379, "holes": -0.024}, "dielectric-dependent hybrid": {"electrons": -0.418, "holes": -0.088}, "that hybrid with spin–orbit coupling": {"electrons": -0.418, "holes": -0.088}}, "calculated_alignment": "between straddling and staggered, as one barrier is under 0.1 eV", "layers": [{"material": "β-Al₀.₇₅Ga₁.₂₅O₃", "is_an_ordered_model_of_an_alloy": true, "strains_along_the_cell_vectors_in_the_plane_percent": [1.97, 2.11], "principal_strains_in_the_plane_percent": [1.97, 2.11], "strain_along_the_growth_percent": -1.19, "mean_bonds_A": {"Al–O": 1.957, "Ga–O": 2.007, "Ga–O in tetrahedra": 1.855}, "electronic_permittivity_r2scan": 3.48, "share_of_exact_exchange": 0.287, "orbitals_of_the_edges_r2scan": {"valence": {"O 2p": 0.985, "Ga 3d": 0.01}, "conduction": {"O 2s": 0.304, "O 2p": 0.051, "Al 3s": 0.138, "Ga 4s": 0.5, "Ga 4p": 0.006}}, "gap_eV": {"r²SCAN": 3.378, "HSE06": 4.502, "dielectric-dependent hybrid": 5.611, "that hybrid with spin–orbit coupling": 5.611}, "structure_before_relaxing_A": {"symbols": ["O", "O", "O", "O", "O", "O", "O", "O", "O", "O", "O", "O", "Al", "Al", "Al", "Ga", "Ga", "Ga", "Ga", "Ga"], "cell": [[12.324, 0.0, 0.0], [0.0, 3.054, 0.0], [-1.361845, 0.0, 5.502961]], "positions": [[1.883657, 0.0, 0.605326], [8.045657, 1.527, 0.605326], [5.76271, 0.0, 1.414261], [11.92471, 1.527, 1.414261], [9.596822, 0.0, 2.404794], [3.434822, 1.527, 2.404794], [1.365333, 0.0, 3.098167], [7.527333, 1.527, 3.098167], [5.199445, 0.0, 4.0887], [-0.962555, 1.527, 4.0887], [9.078498, 0.0, 4.897635], [2.916498, 1.527, 4.897635], [7.706221, 0.0, 1.72793], [1.544221, 1.527, 1.72793], [3.255934, 0.0, 3.775031], [9.417934, 1.527, 3.775031], [10.935662, 0.0, 1.128107], [4.773662, 1.527, 1.128107], [0.026493, 0.0, 4.374854], [6.188493, 1.527, 4.374854]]}, "structure_after_relaxing_A": {"symbols": ["O", "O", "O", "O", "O", "O", "O", "O", "O", "O", "O", "O", "Al", "Al", "Al", "Ga", "Ga", "Ga", "Ga", "Ga"], "cell": [[12.324, 0.0, 0.0], [0.0, 3.054, 0.0], [-1.429906, 0.0, 5.503733]], "positions": [[1.823643, 0.0, 0.655757], [7.934807, 1.527, 0.618768], [5.790706, 0.0, 1.426505], [11.995921, 1.527, 1.457257], [9.511182, -0.0, 2.351731], [3.367556, 1.527, 2.390018], [1.39003, 0.0, 3.115677], [7.473613, 1.527, 3.076581], [5.066635, -0.0, 4.050543], [-1.011095, 1.527, 4.076853], [9.06033, 0.0, 4.921649], [2.921153, 1.527, 4.860358], [7.653621, -0.0, 1.714045], [1.539747, 1.527, 1.750041], [3.215907, -0.0, 3.762132], [9.374011, 1.527, 3.772323], [10.982071, 0.0, 1.182497], [4.781369, 1.527, 1.141707], [-0.008315, 0.0, 4.37331], [6.078052, 1.527, 4.339579]]}}, {"material": "β-Al₀.₅In₀.₂₅Ga₁.₂₅O₃", "is_an_ordered_model_of_an_alloy": true, "strains_along_the_cell_vectors_in_the_plane_percent": [0.0, 0.0], "principal_strains_in_the_plane_percent": [-0.0, -0.0], "strain_along_the_growth_percent": 0.21, "mean_bonds_A": {"In–O": 2.136, "Al–O": 1.959, "Ga–O": 2.0, "Ga–O in tetrahedra": 1.848}, "electronic_permittivity_r2scan": 3.6, "share_of_exact_exchange": 0.278, "orbitals_of_the_edges_r2scan": {"valence": {"O 2p": 0.983, "Ga 3d": 0.009}, "conduction": {"O 2s": 0.293, "O 2p": 0.064, "In 5s": 0.135, "Al 3s": 0.077, "Ga 4s": 0.417, "Ga 4p": 0.008}}, "gap_eV": {"r²SCAN": 3.0, "HSE06": 4.1, "dielectric-dependent hybrid": 5.104, "that hybrid with spin–orbit coupling": 5.105}, "structure_before_relaxing_A": {"symbols": ["O", "O", "O", "O", "O", "O", "O", "O", "O", "O", "O", "O", "In", "Al", "Ga", "Al", "Ga", "Ga", "Ga", "Ga"], "cell": [[12.324, 0.0, 0.0], [0.0, 3.054, 0.0], [-1.345803, 0.0, 5.656095]], "positions": [[1.885422, 0.0, 0.62217], [8.047422, 1.527, 0.62217], [5.766833, 0.0, 1.453616], [11.928833, 1.527, 1.453616], [9.603832, 0.0, 2.471714], [3.441832, 1.527, 2.471714], [1.374365, 0.0, 3.184381], [7.536365, 1.527, 3.184381], [5.211364, 0.0, 4.202479], [-0.950636, 1.527, 4.202479], [9.092775, 0.0, 5.033925], [2.930775, 1.527, 5.033925], [7.711258, 0.0, 1.776014], [1.549258, 1.527, 1.776014], [3.266939, 0.0, 3.880081], [9.428939, 1.527, 3.880081], [10.93895, 0.0, 1.159499], [4.77695, 1.527, 1.159499], [0.039247, 0.0, 4.496596], [6.201247, 1.527, 4.496596]]}, "structure_after_relaxing_A": {"symbols": ["O", "O", "O", "O", "O", "O", "O", "O", "O", "O", "O", "O", "In", "Al", "Ga", "Al", "Ga", "Ga", "Ga", "Ga"], "cell": [[12.324, 0.0, 0.0], [0.0, 3.054, 0.0], [-1.359849, 0.0, 5.667762]], "positions": [[1.830222, -0.0, 0.669733], [8.116457, 1.527, 0.48028], [5.604048, -0.0, 1.37637], [12.005804, 1.527, 1.488882], [9.742717, 0.0, 2.602324], [3.31416, 1.527, 2.415688], [1.324118, -0.0, 3.151851], [7.640486, 1.527, 3.358929], [5.148751, -0.0, 4.127637], [-0.947633, 1.527, 4.258797], [9.253909, 0.0, 5.078506], [2.866158, 1.527, 4.970337], [7.69747, -0.0, 1.81717], [1.495562, 1.527, 1.787469], [3.204988, -0.0, 3.816988], [9.537588, 1.527, 3.981693], [11.011238, 0.0, 1.214052], [4.618577, 1.527, 1.088569], [0.041475, 0.0, 4.537378], [6.135412, 1.527, 4.454961]]}}], "superlattice": {"thicknesses_A": {"β-Al₀.₅In₀.₂₅Ga₁.₂₅O₃": 14.2, "β-Al₀.₇₅Ga₁.₂₅O₃": 13.8}, "atoms_held": [1, 4, 7, 10, 13, 16, 19, 21, 23, 25, 26, 28, 31, 34, 37, 39, 41, 44, 46, 48, 51, 53, 54, 56, 58, 60, 63, 66, 69, 72, 75, 78, 80, 82, 85, 88, 91, 93, 95, 98], "structure_before_relaxing_A": {"symbols": ["O", "O", "O", "O", "O", "O", "O", "O", "O", "O", "O", "O", "O", "O", "O", "O", "O", "O", "O", "O", "O", "O", "O", "O", "O", "O", "O", "O", "O", "O", "In", "In", "In", "Al", "Al", "Al", "Ga", "Ga", "Al", "Al", "Ga", "Ga", "Ga", "Ga", "Ga", "Ga", "Ga", "Ga", "Ga", "Ga", "O", "O", "O", "O", "O", "O", "O", "O", "O", "O", "O", "O", "O", "O", "O", "O", "O", "O", "O", "O", "O", "O", "O", "O", "O", "O", "O", "O", "O", "O", "Al", "Al", "Al", "Al", "Al", "Al", "Al", "Ga", "Ga", "Ga", "Ga", "Ga", "Ga", "Ga", "Ga", "Ga", "Ga", "Ga", "Ga", "Ga"], "cell": [[12.324, 0.0, 0.0], [0.0, 3.054, 0.0], [5.349612, 0.0, 27.928738]], "positions": [[1.830222, 0.0, 0.669733], [12.794373, 0.0, 6.337495], [11.434524, 0.0, 12.005257], [8.116457, 1.527, 0.48028], [6.756608, 1.527, 6.148042], [5.396759, 1.527, 11.815804], [5.604048, 0.0, 1.37637], [4.244199, 0.0, 7.044132], [2.88435, 0.0, 12.711894], [12.005804, 1.527, 1.488882], [10.645955, 1.527, 7.156644], [9.286106, 1.527, 12.824406], [9.742717, 0.0, 2.602324], [8.382868, 0.0, 8.270086], [7.023019, 0.0, 13.937848], [3.31416, 1.527, 2.415688], [1.954311, 1.527, 8.08345], [12.918462, 1.527, 13.751212], [1.324118, 0.0, 3.151851], [12.288269, 0.0, 8.819613], [7.640486, 1.527, 3.358929], [6.280637, 1.527, 9.026691], [5.148751, 0.0, 4.127637], [3.788902, 0.0, 9.795399], [11.376367, 1.527, 4.258797], [10.016518, 1.527, 9.926559], [9.253909, 0.0, 5.078506], [7.89406, 0.0, 10.746268], [2.866158, 1.527, 4.970337], [13.830309, 1.527, 10.638099], [7.69747, 0.0, 1.81717], [6.337621, 0.0, 7.484932], [4.977772, 0.0, 13.152694], [1.495562, 1.527, 1.787469], [12.459713, 1.527, 7.455231], [11.099864, 1.527, 13.122993], [3.204988, 0.0, 3.816988], [1.845139, 0.0, 9.48475], [9.537588, 1.527, 3.981693], [8.177739, 1.527, 9.649455], [11.011238, 0.0, 1.214052], [9.651389, 0.0, 6.881814], [8.29154, 0.0, 12.549576], [4.618577, 1.527, 1.088569], [3.258728, 1.527, 6.756331], [14.222879, 1.527, 12.424093], [12.365475, 0.0, 4.537378], [11.005626, 0.0, 10.20514], [6.135412, 1.527, 4.454961], [4.775563, 1.527, 10.122723], [10.033067, 0.0, 17.577028], [8.603161, 0.0, 23.080761], [3.820231, 1.527, 17.540039], [14.714325, 1.527, 23.043772], [14.00013, 0.0, 18.347776], [12.570224, 0.0, 23.851509], [7.881345, 1.527, 18.378528], [6.451439, 1.527, 23.882261], [5.396606, 0.0, 19.273002], [16.2907, 0.0, 24.776735], [11.57698, 1.527, 19.311289], [10.147074, 1.527, 24.815022], [11.02936, 0.0, 14.533215], [9.599454, 0.0, 20.036948], [8.169548, 0.0, 25.540681], [4.788943, 1.527, 14.494119], [15.683037, 1.527, 19.997852], [14.253131, 1.527, 25.501585], [14.705965, 0.0, 15.468081], [13.276059, 0.0, 20.971814], [11.846153, 0.0, 26.475547], [8.628235, 1.527, 15.494391], [7.198329, 1.527, 20.998124], [5.768423, 1.527, 26.501857], [6.37566, 0.0, 16.339187], [4.945754, 0.0, 21.84292], [15.839848, 0.0, 27.346653], [12.560483, 1.527, 16.277896], [11.130577, 1.527, 21.781629], [9.700671, 1.527, 27.285362], [15.863045, 0.0, 18.635316], [14.433139, 0.0, 24.139049], [9.749171, 1.527, 18.671312], [8.319265, 1.527, 24.175045], [12.855237, 0.0, 15.17967], [11.425331, 0.0, 20.683403], [9.995425, 0.0, 26.187136], [6.689341, 1.527, 15.189861], [5.259435, 1.527, 20.693594], [16.153529, 1.527, 26.197327], [6.867495, 0.0, 18.103768], [5.437589, 0.0, 23.607501], [12.990793, 1.527, 18.062978], [11.560887, 1.527, 23.566711], [9.631015, 0.0, 15.790848], [8.201109, 0.0, 21.294581], [6.771203, 0.0, 26.798314], [3.393382, 1.527, 15.757117], [14.287476, 1.527, 21.26085], [12.85757, 1.527, 26.764583]]}, "structure_after_relaxing_A": {"symbols": ["O", "O", "O", "O", "O", "O", "O", "O", "O", "O", "O", "O", "O", "O", "O", "O", "O", "O", "O", "O", "O", "O", "O", "O", "O", "O", "O", "O", "O", "O", "In", "In", "In", "Al", "Al", "Al", "Ga", "Ga", "Al", "Al", "Ga", "Ga", "Ga", "Ga", "Ga", "Ga", "Ga", "Ga", "Ga", "Ga", "O", "O", "O", "O", "O", "O", "O", "O", "O", "O", "O", "O", "O", "O", "O", "O", "O", "O", "O", "O", "O", "O", "O", "O", "O", "O", "O", "O", "O", "O", "Al", "Al", "Al", "Al", "Al", "Al", "Al", "Ga", "Ga", "Ga", "Ga", "Ga", "Ga", "Ga", "Ga", "Ga", "Ga", "Ga", "Ga", "Ga"], "cell": [[12.324, 0.0, 0.0], [0.0, 3.054, 0.0], [5.349612, 0.0, 27.928738]], "positions": [[1.844539, 0.0, 0.6963], [12.794373, 0.0, 6.337495], [11.462593, 0.0, 12.002195], [8.121549, 1.527, 0.451685], [6.756608, 1.527, 6.148042], [5.38232, 1.527, 11.799592], [5.606383, 0.0, 1.426438], [4.244199, 0.0, 7.044132], [2.840165, -0.0, 12.671621], [12.018935, 1.527, 1.487514], [10.645955, 1.527, 7.156644], [9.319503, 1.527, 12.823535], [9.740781, 0.0, 2.611437], [8.382868, 0.0, 8.270086], [6.989038, -0.0, 13.835178], [3.321145, 1.527, 2.428073], [1.954311, 1.527, 8.08345], [12.928366, 1.527, 13.791289], [1.325929, 0.0, 3.159157], [12.288269, 0.0, 8.819613], [7.640171, 1.527, 3.350914], [6.280637, 1.527, 9.026691], [5.146048, 0.0, 4.150585], [3.788902, 0.0, 9.795399], [11.374887, 1.527, 4.253975], [10.016518, 1.527, 9.926559], [9.253909, 0.0, 5.078506], [7.901215, 0.0, 10.73662], [2.866158, 1.527, 4.970337], [13.808025, 1.527, 10.627295], [7.705267, -0.0, 1.792533], [6.337621, 0.0, 7.484932], [4.91286, -0.0, 13.114733], [1.508155, 1.527, 1.810801], [12.459713, 1.527, 7.455231], [11.140498, 1.527, 13.122451], [3.214945, 0.0, 3.823778], [1.845139, 0.0, 9.48475], [9.527359, 1.527, 3.984744], [8.177739, 1.527, 9.649455], [11.01991, 0.0, 1.250618], [9.651389, 0.0, 6.881814], [8.320641, 0.0, 12.52155], [4.634645, 1.527, 1.103361], [3.258728, 1.527, 6.756331], [14.18312, 1.527, 12.41726], [12.365475, 0.0, 4.537378], [11.011704, 0.0, 10.200476], [6.135412, 1.527, 4.454961], [4.771146, 1.527, 10.109729], [10.052418, 0.0, 17.588727], [8.603161, 0.0, 23.080761], [3.802332, 1.527, 17.550474], [14.714325, 1.527, 23.043772], [14.00013, 0.0, 18.347776], [12.573435, 0.0, 23.863904], [7.881345, 1.527, 18.378528], [6.44679, 1.527, 23.871995], [5.396606, 0.0, 19.273002], [16.301612, 0.0, 24.794587], [11.57698, 1.527, 19.311289], [10.139012, 1.527, 24.80221], [11.006413, -0.0, 14.497292], [9.599454, 0.0, 20.036948], [8.150717, -0.0, 25.525974], [4.793655, 1.527, 14.643308], [15.683037, 1.527, 19.997852], [14.270578, 1.527, 25.483651], [14.67293, -0.0, 15.424782], [13.276059, 0.0, 20.971814], [11.808219, -0.0, 26.472078], [8.685866, 1.527, 15.527033], [7.198329, 1.527, 20.998124], [5.792114, 1.527, 26.518148], [6.424054, 0.0, 16.355485], [4.945754, 0.0, 21.84292], [15.891857, 0.0, 27.394498], [12.546323, 1.527, 16.266617], [11.130577, 1.527, 21.781629], [9.636682, 1.527, 27.242406], [15.863045, 0.0, 18.635316], [14.45616, 0.0, 24.140998], [9.749171, 1.527, 18.671312], [8.302638, 1.527, 24.171175], [12.813756, -0.0, 15.147856], [11.425331, 0.0, 20.683403], [9.962658, -0.0, 26.158379], [6.778359, 1.527, 15.228263], [5.259435, 1.527, 20.693594], [16.170619, 1.527, 26.242286], [6.87476, 0.0, 18.119963], [5.437589, 0.0, 23.607501], [12.981978, 1.527, 18.058056], [11.560887, 1.527, 23.566711], [9.66499, 0.0, 15.79954], [8.201109, 0.0, 21.294581], [6.784698, 0.0, 26.833757], [3.327677, 1.527, 15.793099], [14.287476, 1.527, 21.26085], [12.838011, 1.527, 26.680067]]}}, "run_times": ["r²SCAN relaxation of a strained layer in the DFT code, 2 runs (20 atoms): 56 to 73 s each on 16 vCPUs (Intel Xeon).", "r²SCAN bands and permittivity of a strained layer in the DFT code, 2 runs (20 atoms): 71 to 144 s each on 16 vCPUs (AMD EPYC, Intel Xeon).", "r²SCAN, HSE06, dielectric-dependent hybrid and spin–orbit levels of a strained layer in the DFT code, 2 runs (20 atoms): 77 to 94 s each on 16 vCPUs (AMD EPYC).", "r²SCAN relaxation of the superlattice (100 atoms): 143 s on 16 vCPUs (Intel Xeon)."]}